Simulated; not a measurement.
{"formula": "RbNaPdSb2", "space_group": "Cmcm", "property": "Mössbauer parameters", "of": {"nucleus": "121Sb"}, "method": {"name": "r²SCAN+rVV10", "program": "dft", "known_error": "In our tests its isomer shifts missed 16 measured ones by 0.5 mm/s on average, and its quadrupole couplings missed 83 measured ones of various elements, three of them Sb's, by 10% in the median."}, "notes": ["The parameters are for atoms at rest. Velocities are for the γ ray of 37.13 keV. The coupling is eQVzz, for the ground level's tabulated quadrupole moment Q of −543 mb (Stone, IAEA, INDC(NDS)-0833, 2021).", "The isomer shift is against InSb, from the density at the nucleus by a straight line that is fitted to the measured shifts of 16 sites. In our tests that line put InSb itself at +0.47 mm/s, and not at zero. How well it ranks similar crystals hasn't been tested.", "Spin–orbit coupling is left out, which can move the gradients at and beside Sb. In our tests it moved some heavy elements' by next to nothing, and Bi's in Bi₂Se₃ by over half."], "structure": {"cell": {"a": 6.128, "b": 17.194, "c": 5.725}, "sites": [["Rb", "4c", 0, 0.2015, 0.25], ["Na", "4c", 0, 0.5648, 0.25], ["Pd", "4a", 0, 0, 0], ["Sb", "8g", 0.2604, 0.903, 0.25]], "relaxed_in": "r²SCAN+rVV10", "starting_structure": "a calculated one, made by putting other elements into a structure from the Materials Project or the Crystallography Open Database and relaxing it with the learned potential PET-OMat"}, "values": {"sites": {"Sb": {"isomer_shift_mm_per_s": -0.33, "quadrupole_coupling_mm_per_s": -12.23, "Vzz_1e21_V_per_m2": 27.9, "asymmetry": 0.07, "Vzz_axis": "along a (towards a neighbouring Sb)"}}}, "ground_state": {"method": "r²SCAN+rVV10", "program": "dft", "energy_above_hull_meV_per_atom": 48, "magnetic_order": "none"}, "notes_on_the_results": {"notes": ["By Löwdin's projections, Sb's valence shell holds 1.71 s and 3.84 p electrons, of which the p orbital along the axis of Vzz holds 0.99 electrons, and the two across it 1.43 each on average. These counts move charge from anions to cations, so they compare only between sites with like neighbours, and to about 0.03 electron. In our tests such counts followed large changes of a gradient, but not always those of about 10%. In a few test crystals an s electron was worth about −19 mm/s of shift, and a p electron +1."]}, "run_times": {"this_property": ["r²SCAN+rVV10 single point with electric field gradients, 2 runs (10 atoms): 25 s (648 k-points) and 41 s (1,350 k-points) on 16 vCPUs (Intel Xeon).", "r²SCAN+rVV10 single point (10 atoms, 288 k-points): 17 s on 16 vCPUs (Intel Xeon).", "Together these used 22 vCPU-minutes."]}}